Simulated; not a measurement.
{"formula": "Ag2CuF4", "space_group": "Cmmm", "property": "refractive index and optical absorption", "method": {"name": "r²SCAN by independent particles, moved to HSE06's gap, without excitons, local fields, phonons or spin–orbit coupling", "program": "dft", "known_error": "We have no test on magnets, and in our tests on 54 other crystals with direct gaps over 1.2 eV, it missed the refractive index measured below the gap by 3% on average."}, "notes": ["The onsets share the error of HSE06's gap. In our tests on 44 magnetic insulators of 3d metals, HSE06 missed the measured gap, mostly an edge of absorption, by 0.7 eV on average, and was usually too wide.", "The remaining notes are on the crystal's structure and ground state.", "r²SCAN can choose the wrong magnetic order, or give one to a crystal that really has none."], "caution": "Some of these results are doubtful; see the notes after them.", "values": {"refractive_index_at_long_wavelengths": 1.62, "electronic_permittivity": 2.63, "refractive_index_at_589_nm": 1.65, "refractive_index_at_589_nm_by_polarisation": {"along a": 1.63, "along b": 1.65, "along c": 1.67}, "birefringence_at_long_wavelengths": 0.039, "birefringence_at_589_nm": 0.041, "abbe_number": 27, "onset_of_direct_absorption_at_1_per_μm_eV": 3.38, "onset_above_band_gap_eV": 0.62, "onset_of_direct_absorption_at_10_per_μm_eV": 4.19, "direct_absorption_at_589_nm_per_μm": 0, "efficiency_of_an_ideal_solar_cell_0.5_μm_thick_by_direct_absorption_percent": 1.7}, "structure": {"cell": {"a": 7.73, "b": 9.195, "c": 3.159}, "sites": [["Ag", "4e", 0.25, 0.25, 0], ["Cu", "2c", 0.5, 0, 0.5], ["F", "4g", 0.3196, 0, 0], ["F", "4j", 0, 0.2955, 0.5]], "relaxed_in": "r²SCAN", "starting_structure": "a calculated one from the Alexandria database"}, "ground_state": {"method": "r²SCAN", "program": "dft", "energy_above_hull_meV_per_atom": 60, "magnetic_order": "antiferromagnetic", "kind_of_order_is_decided_in_this_method": false}, "notes_on_the_results": {"notes": ["Every transition is moved up by 1.92 eV, which makes the least direct gap 2.89 eV, as in HSE06. The band gap in HSE06 is 2.76 eV, and without phonons nothing is absorbed between the two.", "The transition across r²SCAN's least direct gap is forbidden or nearly so: its Kane energy 2|p|²/m is under 0.01 eV. No transition at that point up to 3.0 eV higher has a mean Kane energy of 1 eV.", "Direct absorption that is under 1 per μm, but can still matter in a thick piece, begins at the least direct gap of 2.89 eV.", "Some polarisation reaches 1 per μm at 3.34 eV, and at 3.58 eV all of them do, a spread of 0.24 eV. By axis, it is first reached at 3.38 eV along a, 3.34 eV along b and 3.58 eV along c.", "Up to 10 eV, the mean ε₂, smoothed, has peaks of 0.48 at 4.2 eV, 2.3 at 7.8 eV and 1.6 at 8.5 eV.", "Sunlight (AM1.5G) offers 3.4 mA/cm² above the band gap of 2.76 eV, of which a film 500 nm thick on a mirror, with no reflection at its front, absorbs 0.8 by direct transitions. With only the radiative loss of a perfect absorber with that gap, a film's efficiency would be 1.7%. That is as uncertain as the absorption near the edge.", "The shift exceeds the gap that it corrects, so the strength of the absorption near the edge is uncertain. Where that absorption is strong, the index is uncertain too, even at long wavelengths. In a magnet one shift for all transitions is crude, and those within an ion's own shell, which colour many such crystals, are missing.", "The remaining notes are on the crystal's structure and ground state.", "The crystal lies 60 meV per atom above another structure of this formula, one from our own calculations in space group P2_1/c.", "The magnetic order is undecided, since the lowest states are too close to rank with confidence.", "The gap depends on the order: in r²SCAN and on the same k-points, another state, with a net moment of 1.0 μB per formula unit, has a gap that is 0.11 eV narrower.", "Without a U, the gap in r²SCAN of a compound with moments on an open d shell can be several times too narrow."]}, "run_times": {"this_property": ["HSE06 single point with band energies (14 atoms, 63 k-points, bands at 7 k-points, spin-polarised): 85 s on 16 vCPUs (AMD EPYC).", "r²SCAN single point with independent-particle optics, 2 runs (14 atoms, 162 k-points, spin-polarised): 20 s (1 k-point for the optics, 19 empty bands) and 3.2 min (47 empty bands) on 16 vCPUs (AMD EPYC).", "Together these used 79 vCPU-minutes."]}}